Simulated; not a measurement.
{"formula": "NaPbVF6", "space_group": "P-31c", "property": "band gap", "method": {"name": "HSE06, without phonons or spin–orbit coupling, but for the values that name the coupling", "program": "dft", "known_error": "In our tests on 44 magnetic insulators of 3d metals, HSE06 missed the measured gap, mostly an edge of absorption, by 0.7 eV on average, and was usually too wide."}, "notes": ["The least direct gap is taken within one spin.", "HSE06's band edges were sought on its k-mesh, at points where the ground state's bands lie at or near their edges, and where its own levels pointed to a narrower gap. So a place that symmetry doesn't fix is usually taken from those bands, and is only rough.", "Excitations within a partly filled d shell can absorb light far below this gap.", "That is with the moments along c, and is only an estimate, since a magnet's band edges may be other states in the two methods.", "Coordinates of k are in the reciprocal axes of the conventional cell.", "The remaining notes are on the crystal's structure and ground state.", "r²SCAN+U can choose the wrong magnetic order, or give one to a crystal that really has none."], "caution": "The crystal's structure or ground state is in some doubt; see the notes after the results.", "values": {"band_gap_eV": 3.54, "gap_type": "indirect", "valence_top_at": "near k = (0.66, −0.33, 0.21)", "conduction_bottom_at": "M", "least_direct_gap_eV": 3.58, "least_direct_gap_at": "near k = (0.63, −0.3, 0.21)", "band_gap_with_spin_orbit_eV": 3.52, "sizes_of_the_largest_moments_within_atomic_spheres_μB": {"V": 1.55}}, "structure": {"cell": {"a": 5.587, "c": 10.096}, "sites": [["Na", "2c", "1/3", "2/3", 0.25], ["Pb", "2b", 0, 0, 0], ["V", "2d", "2/3", "1/3", 0.25], ["F", "12i", 0.0422, 0.3811, 0.6415]], "relaxed_in": "r²SCAN+U (U = 1 eV on V)", "starting_structure": "a calculated one from the Alexandria database"}, "ground_state": {"method": "r²SCAN+U", "program": "dft", "energy_above_hull_meV_per_atom": 14, "band_gap_eV": 1.79, "band_gap_with_spin_orbit_eV": 1.77, "magnetic_order": "ferromagnetic", "kind_of_order_is_decided_in_this_method": false}, "notes_on_the_results": {"notes": ["Both edges belong to the majority spin.", "The gap with spin–orbit coupling is HSE06's, less the 0.02 eV that the coupling takes from the gap in r²SCAN+U on this structure.", "The remaining notes are on the crystal's structure and ground state.", "Another structure of this formula, one built by analogy with a form of NaSrVF₆, in space group P2_12_12_1, lies 12 meV per atom below the crystal.", "The magnetic order is undecided, since the lowest states are too close to rank with confidence.", "The gap depends on the order: in r²SCAN+U and on the same k-points, another state, with opposed spins and no net moment, has a gap that is 0.13 eV wider."]}, "run_times": {"this_property": ["HSE06 single point with band energies (18 atoms, 32 k-points, bands at 2 k-points, spin-polarised): 1.8 min on 16 vCPUs (Intel Xeon)."]}}